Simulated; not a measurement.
{"formula": "AgPb2PaS5", "space_group": "Cmc2_1", "property": "refractive index and optical absorption", "method": {"name": "r²SCAN+rVV10 by independent particles, moved to HSE06's gap, without excitons, local fields, phonons or spin–orbit coupling", "program": "dft", "known_error": "In our tests on 54 crystals with direct gaps over 1.2 eV, it missed the refractive index measured below the gap by 3% on average, while Abbe numbers were about a quarter too high, and absorption near the edge was often only half the measured."}, "notes": ["If p, d or f levels of Pb and Pa form a band edge, spin–orbit coupling mixes them, which can brighten a weak or forbidden transition, though not one that parity forbids, and can shrink the spread between polarisations. r²SCAN+rVV10 misplaces the f levels of Pa, so the transitions from or to them are unreliable.", "The onsets share the error of HSE06's gap. In our three tests on gaps that end in an empty f level, HSE06 without spin–orbit coupling lay 0 to 1.1 eV above the measured optical gap.", "The remaining notes are on the crystal's structure and ground state.", "Few compounds of Pa have been made, so a missing competing phase is likelier than usual.", "r²SCAN+rVV10 puts Cu's and Ag's filled d levels too high, so such a compound's gap is typically 0.6 to 1.1 eV too narrow, and can close.", "With spin–orbit coupling a gap in r²SCAN+rVV10 is usually too narrow, so it needn't be nearer the real one than the gap without."], "caution": "Some of these results are doubtful; see the notes after them.", "values": {"refractive_index_at_long_wavelengths": 2.85, "electronic_permittivity": 8.11, "refractive_index_at_589_nm": 3.17, "refractive_index_at_589_nm_by_polarisation": {"along a": 3.26, "along b": 3.26, "along c": 2.98}, "birefringence_at_long_wavelengths": 0.217, "birefringence_at_589_nm": 0.283, "abbe_number": null, "onset_of_direct_absorption_at_1_per_μm_eV": 2.33, "onset_above_band_gap_eV": 0.35, "onset_of_direct_absorption_at_10_per_μm_eV": 2.77, "direct_absorption_at_589_nm_per_μm": 0, "efficiency_of_an_ideal_solar_cell_0.5_μm_thick_by_direct_absorption_percent": 12.8}, "structure": {"cell": {"a": 4.052, "b": 17.284, "c": 12.741}, "sites": [["Ag", "4a", 0, 0.0658, 0], ["Pb", "4a", 0, 0.393, 0.151], ["Pb", "4a", 0, 0.4067, 0.794], ["Pa", "4a", 0, 0.2845, 0.4253], ["S", "4a", 0, 0.0007, 0.1718], ["S", "4a", 0, 0.1325, 0.4452], ["S", "4a", 0, 0.2098, 0.0601], ["S", "4a", 0, 0.2305, 0.7879], ["S", "4a", 0, 0.4325, 0.3821]], "relaxed_in": "r²SCAN+rVV10", "starting_structure": "a calculated one from the Alexandria database"}, "ground_state": {"method": "r²SCAN+rVV10", "program": "dft", "energy_above_hull_meV_per_atom": 4, "magnetic_order": "none"}, "notes_on_the_results": {"notes": ["Every transition is moved up by 0.88 eV, which makes the least direct gap 2.27 eV, as in HSE06. The band gap in HSE06 is 1.98 eV, and without phonons nothing is absorbed between the two.", "The transition across r²SCAN+rVV10's least direct gap, at Γ, is forbidden or nearly so: its Kane energy 2|p|²/m is under 0.01 eV. The first transition at that point whose mean Kane energy is 1 eV or more lies 1.54 eV higher.", "Some polarisation reaches 1 per μm at 2.29 eV, and at 2.52 eV all of them do, a spread of 0.23 eV. By axis, it is first reached at 2.29 eV along a, 2.52 eV along b and 2.34 eV along c.", "Up to 9 eV, the mean ε₂, smoothed by 0.1 eV, has a peak of 15 at 4.8 eV.", "The mean index rises by 0.4080 from 656 to 486 nm, for an Abbe number of 5.3, which doesn't count, since the crystal absorbs at or near those wavelengths.", "Sunlight (AM1.5G) offers 15.0 mA/cm² above the band gap of 1.98 eV, of which a film 500 nm thick on a mirror, with no reflection at its front, absorbs 8.4 by direct transitions. With only the radiative loss of a perfect absorber with that gap, a film's efficiency would be 12.8%.", "Spin–orbit coupling, which is left out, narrows the least direct gap by 0.33 eV, and may move the onsets by as much. The absorption at 589 nm could then be much stronger. A solar cell's efficiency could be far from this one."]}, "run_times": {"this_property": ["HSE06 single point with band energies (18 atoms, 60 k-points, bands at 4 k-points): 8.4 min on 32 vCPUs (Intel Xeon).", "r²SCAN+rVV10 single point with independent-particle optics (18 atoms, 81 k-points, 196 bands, k·p interpolation between the k-points): 38 s on 16 vCPUs (AMD EPYC).", "r²SCAN+rVV10 single point with independent-particle optics (18 atoms, 81 k-points, 1 k-point for the optics, 51 empty bands): 23 s on 16 vCPUs (AMD EPYC).", "Together these used 4.8 vCPU-hours."]}}